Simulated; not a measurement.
{"formula": "BaSrPt2", "space_group": "P-6m2", "property": "Bader charges", "method": {"name": "r²SCAN, with Bader's analysis of the density", "program": "our DFT code", "known_error": "In our tests on over 100 crystals, our DFT code's and VASP's mean charges of an element differed by 0.01 e in the median, and by about 0.3 e at most, in perchlorates, where our DFT code's match a calculation with all the electrons."}, "notes": ["A Bader charge is not an oxidation state: in a salt it's usually smaller, and in an alloy it also counts how the atoms share the space.", "Our own script averages the atoms' charges, and gives any maximum of the density on a bond between two like atoms of a non-metal or metalloid to those atoms.", "Electrons between the atoms, as in an electride, count as an atom's unless the density has a maximum there.", "The values leave out spin–orbit coupling."], "values": {"mean_charges_e": {"Ba": 1.19, "Sr": 1.36, "Pt": -1.27}, "mean_basin_volumes_Å3": {"Ba": 27.8, "Sr": 20.9, "Pt": 33.8}}, "structure": {"cell": {"a": 4.965, "c": 5.442}, "sites": [["Ba", "1a", 0, 0, 0], ["Sr", "1d", "1/3", "2/3", 0.5], ["Pt", "2i", "2/3", "1/3", 0.2519]], "relaxed_in": "r²SCAN", "starting_structure": "a calculated one from the Open Quantum Materials Database"}, "ground_state": {"method": "r²SCAN", "program": "our DFT code", "energy_above_hull_meV_per_atom": 16, "magnetic_order": "none"}, "notes_on_the_results": {"notes": ["The remaining notes are on the crystal's structure and ground state.", "Spin–orbit coupling takes the ground state's density of states at the Fermi level from 0.23 to 0.16 per eV per atom."]}, "run_times": {"this_property": ["Our DFT code, r²SCAN single point with Bader charges (4 atoms, 2,352 k-points): 24 s on 4 vCPUs (AMD EPYC)."]}}